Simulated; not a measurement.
{"formula": "Ba3O2F", "space_group": "Immm", "property": "relaxed structure and formation energy", "method": {"name": "r²SCAN", "program": "dft", "known_error": "On oxides and halides in our tests, it missed measured formation enthalpies by 0.07 eV per atom and volumes by 1% on average. Its competing phases and elements may have used any of our builds. Put on one zero, their energies agreed within 0.13 meV per atom in nine of ten, but about one magnetic run in fifty ended in another state."}, "notes": ["A learned potential took the relaxation's first steps, and DFT finished it. No distortion of lower symmetry was looked for, except any that an order of spins or orbitals brings, so the crystal may be unstable against one.", "The hull is built from a list of measured and predicted phases of these elements, in the same method. Most of those were relaxed by a learned potential and then loosely by DFT, which in a few left the potential's cell as it was.", "The states at the Fermi level are averaged over about 0.1 eV.", "A label such as Ba1 counts that element's sites, in the structure's order.", "The formation energy is relative to bcc Ba, O₂ molecules and F₂ molecules.", "Our list of phases has no other structure of this formula, so none was compared."], "values": {"formation_energy_eV_per_atom": -2.807, "energy_above_hull_meV_per_atom": 84, "cohesive_energy_eV_per_atom": 4.92, "band_gap_eV": 0.0, "states_at_fermi_level_per_eV_per_atom": 0.26, "unenhanced_sommerfeld_coefficient_mJ_per_K2_per_mol_of_atoms": 0.6, "density_g_per_cm3": 6.06, "volume_Å3_per_atom": 21.16, "magnetic_order": "none", "dimensions_of_bonding": 3, "is_polar": false, "nearest_neighbours_Å": {"Ba–O": 2.67, "Ba–F": 2.77}, "neighbours": {"Ba1": "4 O at 2.77 Å and 2 F at 2.77 Å [BaO₄F₂ octahedron]", "Ba2": "4 O (2 at 2.67 and 2 at 2.78 Å) and 2 F at 2.85 Å [BaO₄F₂ octahedron, angles 86 to 94°]", "O": "6 Ba (2 at 2.67, 2 at 2.77 and 2 at 2.78 Å)", "F": "6 Ba (2 at 2.77 and 4 at 2.85 Å)"}, "shortest_distances_of_other_pairs_Å": {"Ba–Ba": 3.8}, "lowest_mixture_of_other_formulas": [{"formula": "BaO", "space_group": "Fm-3m", "share_of_atoms": 0.5, "formation_energy_eV_per_atom": -2.759, "structure_is_from": "the Materials Project"}, {"formula": "BaF2", "space_group": "Fm-3m", "share_of_atoms": 0.25, "formation_energy_eV_per_atom": -4.183, "structure_is_from": "the Materials Project"}, {"formula": "Ba2O", "space_group": "Ibam", "share_of_atoms": 0.25, "formation_energy_eV_per_atom": -1.86, "structure_is_from": "our own calculations"}], "energy_above_that_mixture_meV_per_atom": 84}, "structure": {"cell": {"a": 3.891, "b": 5.548, "c": 11.762}, "sites": [["Ba", "2a", 0, 0, 0], ["Ba", "4i", 0, 0, 0.3231], ["O", "4j", 0.5, 0, 0.1675], ["F", "2d", 0.5, 0, 0.5]], "relaxed_in": "r²SCAN", "before_relaxation": {"source": "a calculated one from the Alexandria database", "space_group": "Immm", "cell": {"a": 3.947, "b": 5.634, "c": 11.93}, "sites": [["Ba", "2a", 0, 0, 0], ["Ba", "4i", 0, 0, 0.3219], ["O", "4j", 0.5, 0, 0.1677], ["F", "2d", 0.5, 0, 0.5]]}}, "notes_on_the_results": {"notes": ["Through its 4 O and 2 F, each Ba shares edges with 12 Ba, and corners with 6 Ba (Ba–O/F–Ba 175 to 180°).", "No moments survive from a start with parallel spins."]}, "run_times": {"relaxation_and_ground_state": ["The learned potential PET-MAD, first guess at the structure, which DFT may not use (6 atoms): 12 s on 4 vCPUs (Intel Xeon).", "r²SCAN single point, 4 runs (6 atoms): from 5 s (144 k-points, light settings) to 10 s (648 k-points) on 4 vCPUs (AMD EPYC), summing to 31 s.", "r²SCAN relaxation (6 atoms, 320 k-points, 5 steps): 9 s on 4 vCPUs (AMD EPYC).", "r²SCAN relaxation (6 atoms, 648 k-points, 4 steps): 8 s on 16 vCPUs (AMD EPYC).", "r²SCAN single point with band energies (6 atoms, 360 k-points, bands at 249 k-points): 6 s on 16 vCPUs (AMD EPYC).", "Together these used 7.2 vCPU-minutes."]}}